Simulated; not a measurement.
{"formula": "Ti2AgN", "space_group": "Pmmn", "property": "plasma frequency and Fermi velocity", "method": {"name": "r²SCAN", "program": "The DFT code and BoltzTraP2 26.3.1", "known_error": "In our tests on 28 metals, its plasma frequencies missed the measured ones by 13% in the median and were mostly too high, most of all in the magnets Fe and FeSn, at 1.7 and 2.6 times the measured."}, "notes": ["BoltzTraP2 interpolated the bands from 2160 irreducible k-points. The sums over the Fermi surface are at 300 K, without spin–orbit coupling. The plasma frequency is Drude's, unscreened. All electrons are taken to have one mean free path λ, which isn't calculated. Correlations that make electrons heavier are left out."], "values": {"plasma_frequency_eV": 2.45, "rms_fermi_velocity_1e5_m_per_s": 3.17, "resistivity_times_mean_free_path_1e-16_ohm_m2": 27.3, "lowest_plasma_frequency_eV": 1.91, "highest_plasma_frequency_eV": 2.88, "resistivity_times_mean_free_path_along_best_axis_1e-16_ohm_m2": 20.0, "resistivity_times_mean_free_path_along_worst_axis_1e-16_ohm_m2": 44.0}, "structure": {"origin_choice": 2, "cell": {"a": 3.015, "b": 4.098, "c": 8.688}, "sites": [["Ti", "2a", 0.25, 0.25, 0.0718], ["Ti", "2a", 0.25, 0.25, 0.745], ["Ag", "2a", 0.25, 0.25, 0.4165], ["N", "2b", 0.25, 0.75, 0.0967]], "relaxed_in": "r²SCAN", "starting_structure": "a calculated one from the Alexandria database"}, "ground_state": {"method": "r²SCAN", "program": "dft", "energy_above_hull_meV_per_atom": 36, "magnetic_order": "none"}, "notes_on_the_results": {"notes": ["The plasma frequency is 2.88 eV along b, 2.47 along a and 1.91 along c, with a root mean square of 2.45. On their own k-mesh, these sums have 0.31 states per eV and atom at the Fermi level.", "The resistivity times λ is 20.0 × 10⁻¹⁶ Ω m² along b, 27.1 along a and 44.0 along c, with a harmonic mean of 27.3."]}, "run_times": {"this_property": ["r²SCAN single point with band energies (8 atoms, 420 k-points, bands at 132 k-points): 17 s on 4 vCPUs (AMD EPYC).", "r²SCAN single point with band energies, 6 runs (8 atoms, 420 k-points): from 8 s (bands at 320 k-points) to 17 s (bands at 2,160 k-points) on 16 vCPUs (AMD EPYC), summing to 65 s.", "BoltzTraP2, band interpolation and Boltzmann transport, 4 runs (8 atoms, 5 bands): from 4 s (132 irreducible k-points) to 36 s (2,160 irreducible k-points) on 4 vCPUs (AMD EPYC), summing to 52 s.", "Together these used 22 vCPU-minutes."]}}